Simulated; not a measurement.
{"formula": "Sn2P5O15", "space_group": "Pc", "property": "magnetic ground state among collinear orders", "method": {"name": "r²SCAN", "program": "dft", "known_error": "On insulators without a U in our tests, it told rightly whether a magnet has a net moment or is an antiferromagnet in 124 of 135, missed measured ordered moments by 0.4 μB on average, and gave an order to 9 of 22 that really have none. Its competing phases and elements may have used any of our builds. Put on one zero, their energies agreed within 0.13 meV per atom in nine of ten, but about one magnetic run in fifty ended in another state."}, "notes": ["The moments are spins alone, and a site's is that within a sphere whose radius is about 0.4 of its atom's shortest bond.", "A label such as Sn1 counts that element's sites, in the structure's order.", "The values with spin–orbit coupling rest on a further run, with no atom moved and the spins started along c. All the others leave it out."], "caution": "Some of these results are doubtful; see the notes after them.", "structure": {"cell": {"a": 5.369, "b": 9.286, "c": 13.532, "beta": 113.55}, "sites": [["Sn", "2a", 0, 0.2095, 0], ["Sn", "2a", 0.067, 0.2133, 0.3436], ["P", "2a", 0.0349, 0.4883, 0.174], ["P", "2a", 0.3449, 0.2993, 0.8379], ["P", "2a", 0.5424, 0.032, 0.7795], ["P", "2a", 0.6292, 0.0226, 0.5793], ["P", "2a", 0.7337, 0.3066, 0.5019], ["O", "2a", 0.1215, 0.4041, 0.0988], ["O", "2a", 0.1187, 0.3034, 0.8758], ["O", "2a", 0.2907, 0.4131, 0.7437], ["O", "2a", 0.3218, 0.1521, 0.7737], ["O", "2a", 0.3408, 0.0117, 0.5013], ["O", "2a", 0.4135, 0.1106, 0.2507], ["O", "2a", 0.4395, 0.3291, 0.4343], ["O", "2a", 0.6501, 0.0878, 0.6919], ["O", "2a", 0.6289, 0.3228, 0.9198], ["O", "2a", 0.7898, 0.1467, 0.5486], ["O", "2a", 0.7773, 0.048, 0.8871], ["O", "2a", 0.8025, 0.1109, 0.0991], ["O", "2a", 0.8039, 0.3989, 0.6094], ["O", "2a", 0.9371, 0.3354, 0.4555], ["O", "2a", 0.9355, 0.4106, 0.2471]], "relaxed_in": "r²SCAN", "starting_structure": "a calculated one from the Materials Project"}, "values": {"magnetic_order": "antiferromagnetic", "kind_of_order_is_decided_in_this_method": true, "net_moment_μB_per_formula_unit": 0.0, "site_moments_μB": {"Sn1": [0.18, -0.18], "O1": [0.07, -0.07], "O2": [0.06, -0.06], "O5": [0.05, -0.05], "O11": [0.04, -0.04], "O12": [0.06, -0.06]}, "with_spin_orbit": {"sizes_of_spin_moments_μB": {"Sn": {"from": 0.0, "to": 0.18}}}, "without_it_on_the_same_k_points": {"sizes_of_spin_moments_μB": {"Sn": {"from": 0.0, "to": 0.18}}}, "list_of_orders": [{"order": "the ground state's order (spins opposed in none of the Sn1–Sn1 pairs at 5.37 Å, all at 7.79 Å and all at 8.64 Å)", "energy_meV_per_magnetic_atom": -3.7}, {"order": "spins opposed in all of the Sn1–Sn1 pairs at 5.37 Å, all at 7.79 Å and none at 8.64 Å", "energy_meV_per_magnetic_atom": -2.3}, {"order": "spins opposed in none of the Sn1–Sn1 pairs at 5.37 Å, all at 7.79 Å and none at 8.64 Å", "energy_meV_per_magnetic_atom": -1.9}, {"order": "spins opposed in none of the Sn1–Sn1 pairs at 5.37 Å, half at 7.79 Å and half at 8.64 Å", "energy_meV_per_magnetic_atom": -1.9}, {"order": "parallel spins", "energy_meV_per_magnetic_atom": 0}]}, "ground_state": {"method": "r²SCAN", "program": "dft", "energy_above_hull_meV_per_atom": 67}, "notes_on_the_results": {"notes": ["By their coarse meshes of k-points, the list's energies can be several meV off.", "Spins are parallel out to 5.37 Å, and opposed in all of the Sn1–Sn1 pairs at 7.80 Å and in all at 8.65 Å. The spins form alternating (001) layers, 6.2 Å apart.", "This is the lowest state found from 11 collinear starts. The list's distances and energies, per magnetic atom, are from rougher runs with fewer k-points, on the structure relaxed from parallel spins. With the full k-points, and relaxed only where that promised a gain, this state lies 3.7 meV per magnetic atom below parallel spins. Relaxing this order promised next to no gain, so its structure is the one to which the parallel start relaxed. The list leaves out further states, from −1.8 up. The atoms that count as magnetic here are half of the Sn.", "Where a spin is spread over several atoms, as here, the gap in r²SCAN was typically about half of HSE06's in our tests.", "By the formula's charges, its Sn has a partly filled s shell, so in the real crystal those ions may split into two valences, and have no moments. In our tests the lowest forms of BaBiO₃, SrBiO₃ and BiO₂ had two Bi sites and no moments."]}}